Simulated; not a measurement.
{"formula": "MgScCrS4", "space_group": "Imma", "property": "effective masses", "method": {"name": "r²SCAN without spin–orbit coupling or phonons, as the bare bands' conductivity masses, averaged over each edge's carriers at 300 K", "program": "The DFT code and BoltzTraP2 26.3.1", "known_error": "We have no test on magnets, whose masses depend strongly on the functional."}, "notes": ["A carrier's mass is the harmonic mean over directions.", "The distance to the next band is the least at one k-point, among the states within 0.1 eV of the edge.", "The moments are held in their order, which a real crystal may have lost at 300 K. Another order, even of nearly the same energy, can halve or double a heavy mass.", "The remaining notes are on the crystal's structure and ground state.", "r²SCAN can choose the wrong magnetic order, or give one to a crystal that really has none."], "caution": "The crystal's structure or ground state is in some doubt; see the notes after the results.", "structure": {"cell": {"a": 7.35, "b": 7.394, "c": 10.421}, "sites": [["Mg", "4e", 0, 0.25, 0.6237], ["Sc", "4a", 0, 0, 0], ["Cr", "4c", 0.25, 0.25, 0.25], ["S", "8h", 0, 0.0287, 0.247], ["S", "8i", 0.2386, 0.25, 0.0162]], "relaxed_in": "r²SCAN", "starting_structure": "a calculated one from the Materials Project"}, "values": {"electron_mass_mₑ": 1.0, "electron_masses_by_direction_mₑ": {"along a": 0.71, "along b": 0.96, "along c": 1.8}, "electron_density_of_states_mass_mₑ": 1.6, "effective_density_of_conduction_states_at_300_K_per_cm3": 4.8e+19, "distance_to_the_next_conduction_band_of_its_spin_eV": 0.0, "hole_mass_mₑ": 1.4, "hole_masses_by_direction_mₑ": {"along b": 0.59, "along a": 3.9, "along c": 4.0}, "hole_density_of_states_mass_mₑ": 2.1, "effective_density_of_valence_states_at_300_K_per_cm3": 7.5e+19, "distance_to_the_next_valence_band_of_its_spin_eV": 0.0}, "ground_state": {"method": "r²SCAN", "program": "dft", "energy_above_hull_meV_per_atom": 27, "magnetic_order": "antiferromagnetic"}, "notes_on_the_results": {"notes": ["The magnetic cell is twice as large as the crystal's primitive cell. That folds the bands, so the next band can be the same one, brought from another wavevector.", "The remaining notes are on the crystal's structure and ground state.", "Without a U, the gap in r²SCAN of a compound with moments on an open d shell can be several times too narrow."]}, "run_times": {"this_property": ["r²SCAN single point with band energies, 7 runs (28 atoms, 64 k-points, spin-polarised): from 19 s (bands at 1 k-point) to 1.8 min (bands at 320 k-points) on 16 vCPUs (AMD EPYC), summing to 9.3 min.", "BoltzTraP2, band interpolation and Boltzmann transport (28 atoms, 22 bands, 563 irreducible k-points): 15 s on 4 vCPUs (AMD EPYC).", "Together these used 2.5 vCPU-hours."]}}